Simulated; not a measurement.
{"formula": "Cs2AgNp3S8", "space_group": "P1", "property": "band gap", "method": {"name": "HSE06, without phonons or spin–orbit coupling", "program": "dft", "known_error": "We have no test on such magnets, and in our tests on four magnetic dioxides of actinides HSE06 missed the measured gap by 0.3 eV on average."}, "notes": ["The least direct gap is taken within one spin.", "HSE06's band edges were sought on its k-mesh, at points where the ground state's bands lie at or near their edges, and where its own levels pointed to a narrower gap. So a place that symmetry doesn't fix is usually taken from those bands, and is only rough.", "HSE06 with spin–orbit coupling isn't set up here for magnets.", "Spin–orbit coupling, which is left out, splits a partly filled f shell, and may change this gap markedly.", "Coordinates of k are in the reciprocal axes of the conventional cell.", "The remaining notes are on the crystal's structure and ground state.", "A partly filled 5f shell has several states in r²SCAN, and a calculation can end in one that is up to 0.1 eV per atom above the lowest, with another gap and another ranking of the magnetic orders. An order of the 5f electrons can distort a crystal far more here than it really does: in our tests it strained a cubic one by 3.5%.", "The ground state's moments on neptunium are the spins alone, without the orbital moments that spin–orbit coupling brings. The real moments on neptunium, and their order, may be quite different, or they may vanish.", "r²SCAN puts the filled 5f levels of neptunium too high and the empty ones too low, so the real gap may be much wider than r²SCAN's.", "r²SCAN+rVV10 can choose the wrong magnetic order, or give one to a crystal that really has none."], "caution": "The crystal's structure or ground state is in some doubt; see the notes after the results.", "structure": {"cell": {"a": 7.867, "b": 7.933, "c": 8.473, "alpha": 102.9, "beta": 91.32, "gamma": 118.75}, "sites": [["Cs", "1a", 0, 0, 0], ["Cs", "1a", 0.3343, 0.6759, 0.0115], ["Ag", "1a", 0.4736, 0.9148, 0.5204], ["Np", "1a", 0.4178, 0.3434, 0.5028], ["Np", "1a", 0.9125, 0.838, 0.4931], ["Np", "1a", 0.9142, 0.3439, 0.5006], ["S", "1a", 0.0998, 0.7174, 0.6675], ["S", "1a", 0.112, 0.2303, 0.6781], ["S", "1a", 0.1957, 0.4246, 0.3264], ["S", "1a", 0.2235, 0.9575, 0.3341], ["S", "1a", 0.612, 0.7319, 0.6661], ["S", "1a", 0.649, 0.2831, 0.6928], ["S", "1a", 0.7143, 0.4491, 0.32], ["S", "1a", 0.7391, 0.9713, 0.3183]], "relaxed_in": "r²SCAN+rVV10", "starting_structure": "a calculated one from the Alexandria database"}, "values": {"band_gap_eV": 0.86, "gap_type": "indirect", "valence_top_at": "zone-boundary point k = (0.5, −0.5, 0.5)", "conduction_bottom_at": "near k = (0.38, 0.23, −0.28)", "least_direct_gap_eV": 0.9, "least_direct_gap_at": "zone-boundary point k = (0.5, −0.5, 0.5)", "band_gap_with_spin_orbit_eV": null}, "ground_state": {"method": "r²SCAN+rVV10", "program": "dft", "energy_above_hull_meV_per_atom": 100, "band_gap_eV": 0.42, "magnetic_order": "ferromagnetic", "kind_of_order_is_decided_in_this_method": false}, "notes_on_the_results": {"notes": ["Both edges belong to the majority spin.", "The remaining notes are on the crystal's structure and ground state.", "The crystal's relaxation began in space group R3m with 14 atoms in the primitive cell, and didn't keep that symmetry.", "The magnetic order is undecided, since an order that lay near or below parallel spins in rougher runs has no final run on this structure."]}, "run_times": {"this_property": ["HSE06 single point with band energies, with its SCF unconverged (14 atoms, 18 k-points, bands at 12 k-points, spin-polarised): 2.2 min on 16 vCPUs (Intel Xeon).", "HSE06 single point with band energies, 2 runs (14 atoms, 18 k-points, bands at 12 k-points, spin-polarised): 36 min each on 16 vCPUs (Intel Xeon).", "PBEsol+U single point, 2 runs (14 atoms, 8 k-points, spin-polarised): 64 s to 9.0 min each on 4 vCPUs (Intel Xeon).", "PBEsol+U search for the lowest filling of the orbitals (14 atoms, 8 k-points, spin-polarised, light settings): 8.3 min on 4 vCPUs (Intel Xeon).", "Together these used 21 vCPU-hours."]}}